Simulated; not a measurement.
{"formula": "LaEuCoH6", "space_group": "F-43m", "property": "relaxed structure and formation energy", "method": {"name": "r²SCAN", "program": "dft", "known_error": "On magnetic metals in our tests, it missed measured formation enthalpies by 0.08 eV per atom and volumes by 2% on average. Its competing phases and elements may have used any of our builds. Put on one zero, their energies agreed within 0.13 meV per atom in nine of ten, but about one magnetic run in fifty ended in another state."}, "notes": ["A learned potential took the relaxation's first steps, and DFT finished it. No distortion of lower symmetry was looked for, except any that an order of spins or orbitals brings, so the crystal may be unstable against one.", "The hull is built from a list of measured and predicted phases of these elements, in the same method. Most of those were relaxed by a learned potential and then loosely by DFT, which in a few left the potential's cell as it was.", "In our tests the cohesive energies of 22 transition metals missed by 0.4 eV per atom on average, and a compound carries its elements' errors in proportion.", "The formation energy leaves out zero-point energy, which matters with so much hydrogen.", "Our list of phases has no other structure of this formula, so none was compared.", "r²SCAN can make the volume of a compound of divalent Eu 5% too small.", "r²SCAN can give a metal moments that are too large, or that the real one lacks, and can choose the wrong order.", "r²SCAN puts the magnetic metals Cr, Fe and Co too low in energy beside many of their compounds, so this crystal's energy above the hull may be too high."], "caution": "Some of these results are doubtful; see the notes after them.", "structure": {"cell": {"a": 7.292}, "sites": [["La", "4a", 0, 0, 0], ["Eu", "4b", 0.5, 0.5, 0.5], ["Co", "4c", 0.25, 0.25, 0.25], ["H", "24g", 0.0181, 0.25, 0.25]], "relaxed_in": "r²SCAN", "before_relaxation": {"source": "a calculated one, made by putting other elements into a structure from the Materials Project or the Crystallography Open Database and relaxing it with the learned potential PET-OMat", "space_group": "F-43m", "cell": {"a": 7.283}, "sites": [["La", "4a", 0, 0, 0], ["Eu", "4b", 0.5, 0.5, 0.5], ["Co", "4c", 0.25, 0.25, 0.25], ["H", "24g", 0.0203, 0.25, 0.25]]}}, "values": {"formation_energy_eV_per_atom": -0.596, "energy_above_hull_meV_per_atom": 7, "cohesive_energy_eV_per_atom": 3.36, "band_gap_eV": 0.0, "states_at_fermi_level_per_eV_per_atom": 0.016, "unenhanced_sommerfeld_coefficient_mJ_per_K2_per_mol_of_atoms": 0.04, "density_g_per_cm3": 6.1, "volume_Å3_per_atom": 10.77, "magnetic_order": "ferromagnetic", "kind_of_order_is_decided_in_this_method": true, "net_moment_μB_per_formula_unit": 9.0, "dimensions_of_bonding": 3, "is_polar": false, "nearest_neighbours_Å": {"Co–H": 1.69, "Eu–H": 2.58, "La–H": 2.58}, "neighbours": {"La": "12 H at 2.58 Å, 4 Co at 3.16 Å and 6 Eu at 3.65 Å [LaH₁₂ cuboctahedron]", "Eu": "12 H at 2.58 Å, 4 Co at 3.16 Å and 6 La at 3.65 Å [EuH₁₂ cuboctahedron]", "Co": "6 H at 1.69 Å, 4 Eu at 3.16 Å and 4 La at 3.16 Å [CoH₆ octahedron]", "H": "1 Co at 1.69 Å, 2 La at 2.58 Å and 2 Eu at 2.58 Å"}, "lowest_mixture_of_other_formulas": [{"formula": "Eu2CoH6", "space_group": "Fm-3m", "share_of_atoms": 0.5, "formation_energy_eV_per_atom": -0.592, "structure_is_by_analogy": true}, {"formula": "La2H5", "space_group": "I4_1/amd", "share_of_atoms": 0.259, "formation_energy_eV_per_atom": -0.716, "structure_is_from": "the Materials Project"}, {"formula": "LaCoH4", "space_group": "Cmcm", "share_of_atoms": 0.222, "formation_energy_eV_per_atom": -0.548, "structure_is_from": "Alexandria"}, {"formula": "Co", "share_of_atoms": 0.018}], "energy_above_that_mixture_meV_per_atom": 7}, "notes_on_the_results": {"notes": ["The states at the Fermi level are averaged over about 0.1 eV. The mesh of k-points doesn't resolve so few, so they and the Sommerfeld coefficient are only rough.", "Through its 12 H, La shares faces with 6 Eu and 4 Co, and corners with 12 La. Through its 12 H, Eu shares faces with 6 La and 4 Co, and corners with 12 Eu. Through its 6 H, Co shares faces with 4 La and 4 Eu.", "The formation energy is relative to double hcp La, distorted bcc Eu (antiferromagnetic in r²SCAN), ferromagnetic fcc Co (lower in r²SCAN than its usual form) and H₂ molecules.", "Any gap is under 0.05 eV, as the valence and conduction bands touch or nearly do. They are at most 0.01 eV apart. r²SCAN puts europium's filled 4f states too high, which often closes a gap, and then makes its magnetic order unreliable. In that functional the crystal's electrons nearly fill whole bands, so the real one may well be a semiconductor."]}, "run_times": {"relaxation_and_ground_state": ["r²SCAN single point, 9 runs (spin-polarised): from 9 s (9 atoms, 5×5×5 k-mesh) to 30 s (18 atoms, 108 k-points, light settings) on 4 vCPUs (Intel Xeon), summing to 2.4 min.", "r²SCAN single point, 3 runs (spin-polarised): from 10 s (36 atoms, 64 k-points, light settings) to 14 s (18 atoms, 256 k-points) on 16 vCPUs, summing to 34 s.", "r²SCAN relaxation (9 atoms, 6×6×6 k-mesh, spin-polarised, 5 steps): 17 s on 4 vCPUs (Intel Xeon).", "r²SCAN relaxation (18 atoms, 196 k-points, spin-polarised, 5 steps): 16 s on 16 vCPUs (Intel Xeon).", "r²SCAN single point with band energies, 4 runs (9 atoms, 8×8×8 k-mesh, spin-polarised): from 15 s (bands at 5 k-points) to 30 s (bands at 69 k-points) on 4 vCPUs (Intel Xeon), summing to 82 s.", "r²SCAN single point with band energies (9 atoms, 8×8×8 k-mesh, bands at 259 k-points, spin-polarised): 15 s on 16 vCPUs (Intel Xeon).", "Together these used 33 vCPU-minutes."]}}